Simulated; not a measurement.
{"formula": "Bi2Mo3O12", "space_group": "P2_1/c", "property": "relaxed structure and ground state", "method": {"name": "r²SCAN+D3", "program": "dft", "in_general": "The crystal is relaxed with density functional theory in a plane-wave PAW code, using r²SCAN+D3, with spin. That is r²SCAN, a meta-GGA functional, with the D3(BJ) correction for dispersion forces. DFT starts from a learned potential's guess (PET-MAD or PET-OMat) where that lies near the starting structure, and from the starting structure too where the guess goes far. A few collinear magnetic orders are tried wherever a moment survives, and the relaxation keeps the starting symmetry unless such an order lowers it. All this is at 0 K, for perfectly ordered crystals, without zero-point energy, spin–orbit coupling or a Hubbard U. D3 adds an attraction between pairs of atoms, whose strength goes by their elements and their numbers of neighbours. It is used with Becke–Johnson damping and without its three-body term. D4 has one, but its pair terms differ too, since they depend on charges and have other fitted numbers. In the binding between layers, chains or molecules, that difference outweighed the triples in about half of 38 crystals that we compared. For some elements the pairs' strength can change abruptly with the number of neighbours, which put steps of up to 75 meV per atom in the energies of their measured crystals as we scaled the cells. Such steps turned up with Cr, Mn, Fe, Co, Ni, Ge, Mo, Tc, Ru, Pd, In, Sn, W, Re, Tl and Pb, though seldom with some of them.", "caveats": ["Spin–orbit coupling, which is left out, may narrow this gap. In our tests on 266 insulators with bismuth, pooled over methods from PBE and r²SCAN to hybrids and G₀W₀, it took 0.45 eV off the gap in the median, and up to 1.7."]}, "notes": ["The dispersion term of r²SCAN+D3 can change abruptly with an atom's number of neighbours. As we scaled measured crystals' cells, this put steps of up to 13 meV per atom in the energies of some with Mo. We didn't check this crystal or its elements' references for such a step. One could make its cell and energy wrong."], "caution": "Some of these results are doubtful; see the notes after them.", "structure": {"cell": {"a": 7.684, "b": 11.409, "c": 11.869, "beta": 114.92}, "sites": [["Bi", "4e", 0.0928, 0.1288, 0.421], ["Bi", "4e", 0.2643, 0.6336, 0.7589], ["Mo", "4e", 0.0427, 0.6141, 0.4186], ["Mo", "4e", 0.2599, 0.1311, 0.7995], ["Mo", "4e", 0.4236, 0.6499, 0.1076], ["O", "4e", 0.0452, 0.2082, 0.8001], ["O", "4e", 0.0612, 0.0528, 0.2404], ["O", "4e", 0.1309, 0.2108, 0.0806], ["O", "4e", 0.135, 0.5497, 0.5781], ["O", "4e", 0.155, 0.0564, 0.6578], ["O", "4e", 0.2213, 0.6959, 0.1493], ["O", "4e", 0.2317, 0.7054, 0.4325], ["O", "4e", 0.2941, 0.5587, 0.9787], ["O", "4e", 0.3065, 0.0279, 0.9116], ["O", "4e", 0.3785, 0.2067, 0.4308], ["O", "4e", 0.4554, 0.0502, 0.278], ["O", "4e", 0.4869, 0.1855, 0.7956]], "relaxed_in": "r²SCAN+D3", "starting_structure": "a calculated one from the Materials Project", "before_relaxation": {"space_group": "P2_1/c", "cell": {"a": 7.695, "b": 11.408, "c": 11.848, "beta": 114.31}, "sites": [["Bi", "4e", 0.093, 0.1293, 0.4224], ["Bi", "4e", 0.2611, 0.6328, 0.7582], ["Mo", "4e", 0.0477, 0.6154, 0.4189], ["Mo", "4e", 0.2594, 0.1318, 0.7952], ["Mo", "4e", 0.4239, 0.6484, 0.1069], ["O", "4e", 0.0471, 0.2075, 0.8012], ["O", "4e", 0.059, 0.0517, 0.2384], ["O", "4e", 0.1244, 0.2119, 0.0769], ["O", "4e", 0.1421, 0.5485, 0.5752], ["O", "4e", 0.1526, 0.0575, 0.6535], ["O", "4e", 0.22, 0.6961, 0.1464], ["O", "4e", 0.2328, 0.7074, 0.4279], ["O", "4e", 0.297, 0.5578, 0.9777], ["O", "4e", 0.3105, 0.0272, 0.9056], ["O", "4e", 0.3785, 0.2068, 0.4307], ["O", "4e", 0.4579, 0.0479, 0.2802], ["O", "4e", 0.4831, 0.1889, 0.7897]]}}, "values": {"volume_Å3_per_atom": 13.88, "density_g_per_cm3": 6.32, "formation_energy_eV_per_atom": -1.92, "band_gap_eV": 2.82, "least_direct_gap_eV": 2.86, "magnetic_order": "none"}, "notes_on_the_results": {"notes": ["Relaxed Bi₂Mo₃O₁₂: space group P2_1/c, 68 atoms in the primitive cell, 13.88 Å³ per atom, 6.32 g/cm³", "Neighbours: Bi1 and Bi2 have 8 O at 2.17 to 2.85 Å. Mo1, Mo2 and Mo3 have 5 O (4 at 1.70 to 1.89 and 1 at 2.16 to 2.34 Å) [distorted MoO₅ square pyramid; more O from 2.58 Å]. O1 and O6 have 1 Mo at 1.87 to 1.89 Å and 2 Bi at 2.28 to 2.34 Å. O2 has 1 Mo at 1.85 Å and 2 Bi at 2.23 and 2.59 Å. O3 and O7 have 1 Mo at 1.73 to 1.74 Å and 1 Bi at 2.56 to 2.85 Å (Mo–O–Bi 128 to 130°). O4, O10 and O12 have 2 Mo (1 at 1.87 to 1.88 and 1 at 2.16 to 2.34 Å) and 1 Bi at 2.17 to 2.34 Å. O5 and O8 have 1 Mo at 1.75 to 1.77 Å and 2 Bi at 2.56 to 2.77 Å. O9 has 1 Mo at 1.70 Å. O11 has 1 Mo at 1.71 Å and 1 Bi at 2.52 Å (Mo–O–Bi 137°). The shortest Mo–Mo distance is 3.33 Å, Bi–Mo 3.56 Å and Bi–Bi 3.81 Å.", "DFT ends in this structure from the starting structure. From a learned potential's guess it ends instead in another form, with space group P2_1/c and 14.00 Å³ per atom, which is 8 meV per atom lower.", "Written out, that form is {\"group\": \"P2_1/c\", \"cell\": {\"a\": 7.552, \"b\": 11.545, \"c\": 11.744, \"beta\": 111.56}, \"sites\": [[\"Bi\", \"4e\", 0.0989, 0.1329, 0.4293], [\"Bi\", \"4e\", 0.2631, 0.6273, 0.7467], [\"Mo\", \"4e\", 0.065, 0.6256, 0.4152], [\"Mo\", \"4e\", 0.2458, 0.1123, 0.7749], [\"Mo\", \"4e\", 0.4166, 0.6399, 0.089], [\"O\", \"4e\", 0.0645, 0.197, 0.8057], [\"O\", \"4e\", 0.0535, 0.0518, 0.2304], [\"O\", \"4e\", 0.113, 0.2157, 0.0711], [\"O\", \"4e\", 0.1649, 0.5516, 0.5608], [\"O\", \"4e\", 0.1351, 0.0462, 0.6282], [\"O\", \"4e\", 0.2236, 0.7068, 0.1312], [\"O\", \"4e\", 0.2366, 0.7218, 0.4051], [\"O\", \"4e\", 0.2872, 0.5484, 0.9662], [\"O\", \"4e\", 0.3175, 0.007, 0.8838], [\"O\", \"4e\", 0.4018, 0.1951, 0.4611], [\"O\", \"4e\", 0.4691, 0.0447, 0.2927], [\"O\", \"4e\", 0.4528, 0.1916, 0.7782]]}", "Neighbours in that form: Bi1 and Bi2 have 8 O at 2.21 to 2.68 Å. Mo1 and Mo2 have 4 O at 1.70 to 1.82 Å [MoO₄ tetrahedron, angles 104 to 124°]. Mo3 has 5 O (4 at 1.73 to 1.87 and 1 at 2.46 Å) [1 more O at 2.63 Å]. O1, O2, O5, O6 and O8 have 1 Mo at 1.77 to 1.87 Å and 2 Bi at 2.30 to 2.68 Å. O3, O4, O10 and O11 have 1 Mo at 1.73 to 1.81 Å and 1 Bi at 2.21 to 2.46 Å (Mo–O–Bi 128 to 141°). O7 has 1 Mo at 1.74 Å and 1 Bi at 2.61 Å (Mo–O–Bi 137°). O9 has 1 Mo at 1.70 Å. O12 has 2 Mo at 1.80 and 2.46 Å and 1 Bi at 2.39 Å. The shortest Bi–Mo distance is 3.62 Å, Mo–Mo 3.71 Å and Bi–Bi 3.91 Å.", "What follows is of the first structure, and not of that form.", "Formation energy: −1.920 eV per atom, from rhombohedral Bi (space group R-3m), bcc Mo (space group Im-3m) and O₂ molecules.", "D3's coefficients for Mo aren't steady in this crystal. As its lengths go from 85% to 102%, their change moves D3's energy by 12.3 meV per atom, by the program s-dftd3. In our tests of HSE06+D3, crystals in which it moved by over 8 meV per atom typically came out 2% larger in volume than in r²SCAN+rVV10, and others 3% smaller. So this cell and its energy may be false.", "Magnetism: no moments survive from a start with parallel spins.", "Band gap (r²SCAN+D3): 2.82 eV, indirect, from a point near k = (0.17, 0, 0.33) to Γ. At their nearest, the two edges' k-points lie 0.29 Å⁻¹ apart. The least direct gap is 2.86 eV, at a point near k = (0.12, 0.06, 0.3). Spin–orbit coupling, which is left out, may narrow this gap. In our tests on 266 insulators with bismuth, pooled over methods from PBE and r²SCAN to hybrids and G₀W₀, it took 0.45 eV off the gap in the median, and up to 1.7. Here k is in the reciprocal axes of the conventional cell."], "on_the_method": {"caveats": ["D3's coefficients for Mo aren't steady in this crystal. As its lengths go from 85% to 102%, their change moves D3's energy by 12.3 meV per atom, by the program s-dftd3. In our tests of HSE06+D3, crystals in which it moved by over 8 meV per atom typically came out 2% larger in volume than in r²SCAN+rVV10, and others 3% smaller. So this cell and its energy may be false.", "D3's coefficients change steeply with this crystal's size, which may have given it a false cell, energy, modulus or magnetic order."]}}, "run_times": {"this_calculation": ["The learned potential PET-MAD, first guess at the structure, which DFT may not use (68 atoms): 33 s on 4 vCPUs (AMD EPYC).", "r²SCAN+D3 single point, 4 runs (68 atoms): from 23 s to 50 s (both of those: 12 k-points, spin-polarised) on 16 vCPUs, summing to 2.5 min.", "r²SCAN+D3 relaxation, 3 runs (68 atoms): from 30 s (12 k-points, 7 steps) to 34 s (12 k-points, 9 steps) on 16 vCPUs (AMD EPYC), summing to 95 s.", "r²SCAN+D3 single point with band energies, 2 runs (68 atoms, 12 k-points): 28 s (bands at 16 k-points) and 65 s (bands at 59 k-points) on 16 vCPUs.", "s-dftd3, D3 dispersion energies at several volumes (68 atoms): 1 s on 4 vCPUs (AMD EPYC).", "Together these used 92 vCPU-minutes."]}}